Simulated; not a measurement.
{"formula": "V2RuPd6", "space_group": "C2/m", "property": "Bader charges", "method": {"name": "r²SCAN, with Bader's analysis of the density", "program": "our DFT code", "known_error": "In our tests on over 100 crystals, our DFT code's and VASP's mean charges of an element differed by 0.01 e in the median, and by about 0.3 e at most, in perchlorates, where our DFT code's match a calculation with all the electrons."}, "notes": ["Sites are numbered by element in the order of the structure's list, and are given only where an element's atoms differ by 0.05 e or more.", "A Bader charge is not an oxidation state: in a salt it's usually smaller, and in an alloy it also counts how the atoms share the space.", "Our own script averages the atoms' charges, and gives any maximum of the density on a bond between two like atoms of a non-metal or metalloid to those atoms.", "Electrons between the atoms, as in an electride, count as an atom's unless the density has a maximum there.", "The remaining notes are on the crystal's structure and ground state.", "r²SCAN can give a metal moments that are too large, or that the real one lacks, and can choose the wrong order."], "caution": "The crystal's structure or ground state is in some doubt; see the notes after the results.", "values": {"mean_charges_e": {"V": 1.23, "Ru": -0.21, "Pd": -0.37}, "charges_of_unlike_sites_e": {"Pd1": -0.46, "Pd2": -0.36, "Pd3": -0.3}, "mean_basin_volumes_Å3": {"V": 10.0, "Ru": 15.4, "Pd": 15.8}}, "structure": {"cell": {"a": 11.823, "b": 3.776, "c": 6.159, "beta": 108.55}, "sites": [["V", "4i", 0.4448, 0, 0.6887], ["Ru", "2a", 0, 0, 0], ["Pd", "4i", 0.1058, 0, 0.6612], ["Pd", "4i", 0.2177, 0, 0.3348], ["Pd", "4i", 0.3363, 0, 1.0009]], "relaxed_in": "r²SCAN", "starting_structure": "a calculated one from the Alexandria database"}, "ground_state": {"method": "r²SCAN", "program": "our DFT code", "energy_above_hull_meV_per_atom": 61, "magnetic_order": "ferrimagnetic"}, "notes_on_the_results": {"notes": ["The remaining notes are on the crystal's structure and ground state.", "The ground state leaves out spin–orbit coupling, which is strong on Ru, and can change or remove the moments, and with them the order and any gap."]}, "run_times": {"this_property": ["Our DFT code, r²SCAN single point with Bader charges (9 atoms, 800 k-points, spin-polarised): 93 s on 16 vCPUs (AMD EPYC)."]}}